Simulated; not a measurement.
{"material": "amorphous Si₀.₆Hf₀.₄O₂ on Ge", "family": "amorphous insulators on silicon, germanium and other cubic channels", "design": {"channel": "Ge", "host": "Si", "guest": "Hf", "share": 0.4, "nitrogen": 0}, "what": "one periodic stack of amorphous Si₀.₆Hf₀.₄O₂ and Ge(001), with two interfaces", "formula": "Hf18Ge88O106Si27", "method": "A stack is periodic, with two abrupt interfaces on Ge(001), and has no native oxide, interlayer, hydrogen or fixed charge. The insulator has just enough extra anions to take the electrons of the faces' cut bonds. The insulator was melted and quenched between the faces by the learned potential PET-MAD, with every mass set to 25 u, under restraints that keep the channel whole, its back bonds free of anions, the anions apart and the film unpolarised. Then r²SCAN relaxed it for up to about eight steps at one k-point, with the channel's inner planes held, and lined up the two sides by the potentials at their atoms. The insulator's edges are medians over 6 cells of the glass alone, which PET-MAD quenched and r²SCAN relaxed. They are from PBE0 with 1/ε∞ of exact exchange, in one snapshot of PET-MAD's zero-point and 300 K vibrations. The channel's edges are HSE06's at r²SCAN's lattice, with the valence edge raised as spin–orbit coupling raises r²SCAN's. The code is our DFT code, but for the channel's lattice and spin–orbit shift and the glass's ε∞, which are VASP's.", "check_against_measurements": {"summary": "This method failed its check, against internal photoemission from one group on 12 channels and photoemission from seven groups on silicon. Between channels, a change in the insulator's conduction edge over the channel's valence edge was 0.68 eV off (root mean square), where 0.5 was allowed and predicting no change gives 0.70. A change of insulator was 0.69 eV off for electrons, against 0.64, and 0.87 for holes, against 0.92. Without silica, both were about twice as far off as predicting no change. Against internal photoemission, the conduction edges of insulators other than silica lay 0.5 eV too low on silicon, on average, and 0.5 eV too high on germanium. Barriers for holes were 0.7 eV too high on average, and Al₂O₃'s and HfO₂'s on silicon 0.9 to 2.3 eV too high. Nine of the alloy channels weren't compared, SiGe among them. The channel's gap, which the barrier for electrons subtracts, is unchecked, as are the density, the permittivity and the bonds.", "properties": {}}, "caveats": ["The potential feels no long-range field, and it sets where the ions near the interface end up, and so the interface's dipole. Melting eight pairs again in r²SCAN moved their mean barriers by up to 0.7 eV, and the standard errors leave that out.", "A stack has a gap if r²SCAN gives it over 0.3 eV at its one k-point. The others are averaged in, and the mean is unsound if they are the majority.", "By our own rule, a cell is partly crystallised if its cations' strongest Bragg peak is over half a perfect crystal's. Glassy ones have 0.15 to 0.4 of it, and some lie between.", "The hybrid's gaps of these glasses can miss those of real films by about 2 eV either way. Silica's is 9.9 eV against a measured 8.9 (Afanas'ev and Stesmans, 2000)."], "this_stack": {"electron_barrier_ev": 3.698, "hole_barrier_ev": 3.664, "r2scan_gap_at_one_k_point_ev": 0.865}, "mean_of_all_stacks": {"electron_barrier_ev": 3.503, "hole_barrier_ev": 3.859, "percent_with_a_gap": 100.0}, "partly_crystallised": false, "strongest_bragg_peak_of_the_cations": 0.279, "mean_atom_of_the_channel_faces": {"bonds_to_insulator_anions": 2.062, "bonds_to_insulator_cations": 0.0, "bonds_along_the_face": 0.0, "share_with_under_four_bonds": 0.062}, "largest_force_left_ev_angstrom": 0.072, "quench_ps": 13.8, "structure_from_learned_potential": {"lattice_angstrom": [[11.361, 0.0, 0.0], [0.0, 11.361, 0.0], [0.0, 0.0, 32.895]], "sites_fractional": [["Ge", 0.9752, 0.9766, 0.4312], ["Ge", 0.2346, 0.3215, 0.4497], ["Ge", 0.0159, 0.5437, 0.4271], ["Ge", 0.2413, 0.7292, 0.4296], ["Ge", 0.5093, 0.0423, 0.4228], ["Ge", 0.7293, 0.2349, 0.4295], ["Ge", 0.4885, 0.4723, 0.4291], ["Ge", 0.7682, 0.7649, 0.4306], ["Ge", 0.1209, 0.3876, 0.3905], ["Ge", 0.3487, 0.1578, 0.391], ["Ge", 0.1303, 0.879, 0.3901], ["Ge", 0.377, 0.6168, 0.3878], ["Ge", 0.6247, 0.3687, 0.3849], ["Ge", 0.8718, 0.1216, 0.3894], ["Ge", 0.6169, 0.8768, 0.3916], ["Ge", 0.8741, 0.6379, 0.3832], ["Ge", 0.0001, 0.2492, 0.3482], ["Ge", 0.2551, 0.0055, 0.3472], ["Ge", 0.007, 0.7586, 0.3441], ["Ge", 0.25, 0.499, 0.3449], ["Ge", 0.4976, 0.2452, 0.3443], ["Ge", 0.7475, 0.9975, 0.3461], ["Ge", 0.4994, 0.7485, 0.3468], ["Ge", 0.7501, 0.5006, 0.3454], ["Ge", 0.125, 0.125, 0.3022], ["Ge", 0.375, 0.375, 0.3022], ["Ge", 0.125, 0.625, 0.3022], ["Ge", 0.375, 0.875, 0.3022], ["Ge", 0.625, 0.125, 0.3022], ["Ge", 0.875, 0.375, 0.3022], ["Ge", 0.625, 0.625, 0.3022], ["Ge", 0.875, 0.875, 0.3022], ["Ge", 0.0, 0.0, 0.259], ["Ge", 0.25, 0.25, 0.259], ["Ge", 0.0, 0.5, 0.259], ["Ge", 0.25, 0.75, 0.259], ["Ge", 0.5, 0.0, 0.259], ["Ge", 0.75, 0.25, 0.259], ["Ge", 0.5, 0.5, 0.259], ["Ge", 0.75, 0.75, 0.259], ["Ge", 0.125, 0.375, 0.2159], ["Ge", 0.375, 0.125, 0.2159], ["Ge", 0.125, 0.875, 0.2159], ["Ge", 0.375, 0.625, 0.2159], ["Ge", 0.625, 0.375, 0.2159], ["Ge", 0.875, 0.125, 0.2159], ["Ge", 0.625, 0.875, 0.2159], ["Ge", 0.875, 0.625, 0.2159], ["Ge", 0.0, 0.25, 0.1727], ["Ge", 0.25, 0.0, 0.1727], ["Ge", 0.0, 0.75, 0.1727], ["Ge", 0.25, 0.5, 0.1727], ["Ge", 0.5, 0.25, 0.1727], ["Ge", 0.75, 0.0, 0.1727], ["Ge", 0.5, 0.75, 0.1727], ["Ge", 0.75, 0.5, 0.1727], ["Ge", 0.125, 0.125, 0.1295], ["Ge", 0.375, 0.375, 0.1295], ["Ge", 0.125, 0.625, 0.1295], ["Ge", 0.375, 0.875, 0.1295], ["Ge", 0.625, 0.125, 0.1295], ["Ge", 0.875, 0.375, 0.1295], ["Ge", 0.625, 0.625, 0.1295], ["Ge", 0.875, 0.875, 0.1295], ["Ge", 0.9954, 0.0092, 0.0851], ["Ge", 0.258, 0.2469, 0.0832], ["Ge", 0.0035, 0.4929, 0.0865], ["Ge", 0.2573, 0.7439, 0.0883], ["Ge", 0.5028, 0.0008, 0.0826], ["Ge", 0.7507, 0.2547, 0.0853], ["Ge", 0.4985, 0.498, 0.0843], ["Ge", 0.7571, 0.7433, 0.086], ["Ge", 0.1251, 0.3688, 0.0419], ["Ge", 0.3836, 0.1297, 0.0337], ["Ge", 0.1405, 0.8835, 0.0517], ["Ge", 0.3715, 0.6213, 0.0405], ["Ge", 0.6322, 0.3835, 0.0403], ["Ge", 0.8646, 0.13, 0.038], ["Ge", 0.6348, 0.8654, 0.043], ["Ge", 0.8892, 0.6237, 0.043], ["Ge", 0.0107, 0.2425, 0.9917], ["Ge", 0.2755, 0.9622, 0.9997], ["Ge", 0.0262, 0.7593, 0.0086], ["Ge", 0.2092, 0.5313, 0.0008], ["Ge", 0.5519, 0.2261, 0.9927], ["Ge", 0.7421, 0.9903, 0.9907], ["Ge", 0.4901, 0.76, 0.0006], ["Ge", 0.7577, 0.5214, 0.9946], ["O", 0.9259, 0.7178, 0.8778], ["O", 0.4342, 0.6517, 0.6691], ["Hf", 0.6241, 0.1117, 0.7202], ["Si", 0.8515, 0.5939, 0.4991], ["Hf", 0.5666, 0.868, 0.5789], ["O", 0.9303, 0.5068, 0.4705], ["O", 0.0861, 0.5331, 0.5619], ["Hf", 0.8886, 0.2845, 0.6281], ["O", 0.9865, 0.3144, 0.7485], ["Hf", 0.6044, 0.3724, 0.613], ["Si", 0.8034, 0.7693, 0.8595], ["O", 0.7975, 0.1386, 0.5278], ["O", 0.0762, 0.76, 0.5794], ["O", 0.767, 0.5086, 0.5259], ["Si", 0.2101, 0.5739, 0.8095], ["O", 0.0466, 0.9667, 0.907], ["O", 0.3166, 0.6683, 0.8134], ["O", 0.1796, 0.3405, 0.8893], ["O", 0.1334, 0.1235, 0.7365], ["Hf", 0.6902, 0.0493, 0.9031], ["O", 0.3303, 0.7746, 0.471], ["Hf", 0.8189, 0.0287, 0.8105], ["Si", 0.0969, 0.1356, 0.4954], ["O", 0.748, 0.6533, 0.9641], ["O", 0.1476, 0.2451, 0.8176], ["O", 0.6882, 0.8842, 0.9436], ["Hf", 0.7445, 0.4425, 0.699], ["O", 0.4114, 0.8903, 0.9905], ["O", 0.2704, 0.7529, 0.6229], ["O", 0.7259, 0.314, 0.6536], ["O", 0.5576, 0.2003, 0.596], ["O", 0.4237, 0.0078, 0.8236], ["O", 0.512, 0.9541, 0.7252], ["O", 0.6712, 0.4481, 0.8935], ["O", 0.0969, 0.6217, 0.8344], ["O", 0.3457, 0.1071, 0.5862], ["O", 0.7105, 0.5235, 0.6346], ["O", 0.1447, 0.4258, 0.6999], ["O", 0.7891, 0.7276, 0.8121], ["O", 0.678, 0.1015, 0.8451], ["O", 0.2162, 0.377, 0.5008], ["Hf", 0.0309, 0.1685, 0.7832], ["O", 0.1486, 0.7597, 0.8959], ["Hf", 0.1255, 0.3597, 0.5574], ["O", 0.7605, 0.0415, 0.6906], ["O", 0.9165, 0.4101, 0.6793], ["O", 0.8422, 0.2096, 0.8019], ["Si", 0.6666, 0.7412, 0.9365], ["O", 0.9608, 0.8666, 0.9753], ["O", 0.0044, 0.0174, 0.6799], ["Si", 0.1128, 0.108, 0.6886], ["O", 0.7025, 0.2836, 0.7265], ["O", 0.4965, 0.4282, 0.6564], ["Si", 0.8865, 0.9905, 0.7064], ["O", 0.1871, 0.0816, 0.5281], ["O", 0.5905, 0.5367, 0.7182], ["O", 0.7802, 0.314, 0.4702], ["O", 0.1779, 0.1768, 0.4564], ["Si", 0.5917, 0.8704, 0.7539], ["O", 0.3868, 0.5904, 0.5207], ["O", 0.2315, 0.4603, 0.9539], ["O", 0.3641, 0.2528, 0.8479], ["O", 0.9837, 0.0405, 0.823], ["O", 0.0118, 0.0324, 0.479], ["Si", 0.2219, 0.5312, 0.7187], ["O", 0.0269, 0.3381, 0.9491], ["O", 0.6621, 0.6884, 0.5784], ["O", 0.5591, 0.3178, 0.9487], ["Hf", 0.6994, 0.6338, 0.7708], ["O", 0.7505, 0.7463, 0.6488], ["O", 0.5389, 0.0266, 0.5492], ["Hf", 0.4697, 0.6853, 0.8371], ["O", 0.5723, 0.183, 0.7767], ["O", 0.9546, 0.3562, 0.5781], ["Si", 0.689, 0.3445, 0.9272], ["Si", 0.4643, 0.1437, 0.5628], ["O", 0.2569, 0.4483, 0.8247], ["Si", 0.3716, 0.7317, 0.5162], ["Hf", 0.3946, 0.9971, 0.6718], ["Si", 0.5791, 0.4681, 0.8565], ["O", 0.2922, 0.3896, 0.5745], ["O", 0.8452, 0.0349, 0.9453], ["O", 0.6189, 0.1295, 0.4455], ["Hf", 0.7218, 0.1049, 0.579], ["O", 0.0445, 0.2358, 0.6722], ["O", 0.7614, 0.4662, 0.7667], ["Si", 0.785, 0.7498, 0.696], ["O", 0.5074, 0.0467, 0.8931], ["Hf", 0.5045, 0.1602, 0.8328], ["Si", 0.0018, 0.6448, 0.5675], ["Si", 0.2023, 0.8191, 0.5869], ["Si", 0.3104, 0.7275, 0.6693], ["O", 0.278, 0.9574, 0.8843], ["Si", 0.7565, 0.6453, 0.6138], ["O", 0.0228, 0.2494, 0.5127], ["O", 0.1308, 0.6316, 0.4486], ["O", 0.5028, 0.1353, 0.6809], ["O", 0.2904, 0.8021, 0.5478], ["O", 0.474, 0.9151, 0.6256], ["Si", 0.2055, 0.0895, 0.5776], ["O", 0.5328, 0.7104, 0.9514], ["O", 0.1781, 0.9576, 0.5944], ["O", 0.3882, 0.3709, 0.455], ["O", 0.613, 0.5663, 0.8204], ["O", 0.1321, 0.2036, 0.5905], ["O", 0.3599, 0.4916, 0.7202], ["O", 0.858, 0.1243, 0.6148], ["O", 0.0557, 0.0964, 0.9744], ["Si", 0.1722, 0.8954, 0.9089], ["O", 0.4631, 0.8222, 0.8726], ["O", 0.7188, 0.9317, 0.5864], ["O", 0.0574, 0.5389, 0.9068], ["Hf", 0.5991, 0.5932, 0.5262], ["O", 0.8817, 0.8463, 0.706], ["O", 0.8744, 0.867, 0.4474], ["Si", 0.027, 0.3496, 0.7044], ["O", 0.5439, 0.4589, 0.5602], ["O", 0.8118, 0.6207, 0.7153], ["O", 0.9026, 0.0404, 0.752], ["O", 0.7817, 0.4025, 0.9601], ["O", 0.203, 0.9037, 0.9569], ["O", 0.4635, 0.537, 0.8712], ["O", 0.7885, 0.9141, 0.8625], ["O", 0.6842, 0.9651, 0.7715], ["O", 0.8912, 0.6291, 0.599], ["Si", 0.4698, 0.5269, 0.6907], ["O", 0.6332, 0.0972, 0.972], ["O", 0.4434, 0.2375, 0.527], ["Hf", 0.8458, 0.3033, 0.5266], ["O", 0.2102, 0.6434, 0.689], ["Si", 0.1223, 0.42, 0.9241], ["O", 0.938, 0.6776, 0.5241], ["O", 0.5118, 0.7669, 0.5256], ["O", 0.7496, 0.6787, 0.477], ["O", 0.7457, 0.3057, 0.5779], ["O", 0.5606, 0.5218, 0.4725], ["Si", 0.0566, 0.6594, 0.8796], ["Hf", 0.3862, 0.405, 0.5274], ["O", 0.1709, 0.5643, 0.7626], ["O", 0.2363, 0.0782, 0.6669], ["O", 0.6943, 0.718, 0.8882], ["O", 0.6688, 0.7763, 0.7253], ["Hf", 0.71, 0.3071, 0.7867], ["O", 0.5857, 0.343, 0.8322], ["O", 0.5498, 0.7653, 0.7851], ["Si", 0.2383, 0.3185, 0.8447], ["Si", 0.4144, 0.9545, 0.8694], ["Si", 0.9833, 0.9911, 0.9503], ["O", 0.1199, 0.6533, 0.9846], ["O", 0.3242, 0.8484, 0.693], ["O", 0.7323, 0.2208, 0.9093]]}, "structure_after_r2scan": {"lattice_angstrom": [[11.361, 0.0, 0.0], [0.0, 11.361, 0.0], [0.0, 0.0, 32.895]], "sites_fractional": [["Ge", 0.9741, 0.9846, 0.4303], ["Ge", 0.22, 0.3395, 0.4548], ["Ge", 0.0019, 0.5498, 0.4277], ["Ge", 0.2292, 0.7318, 0.4297], ["Ge", 0.5058, 0.0544, 0.4165], ["Ge", 0.723, 0.2382, 0.4273], ["Ge", 0.4748, 0.4782, 0.4319], ["Ge", 0.7671, 0.7782, 0.4287], ["Ge", 0.1114, 0.3935, 0.3927], ["Ge", 0.3394, 0.1628, 0.3894], ["Ge", 0.1264, 0.8835, 0.39], ["Ge", 0.3696, 0.6217, 0.389], ["Ge", 0.6145, 0.3764, 0.3867], ["Ge", 0.8681, 0.1263, 0.3886], ["Ge", 0.6128, 0.8813, 0.3902], ["Ge", 0.867, 0.6449, 0.3822], ["Ge", 0.0005, 0.2506, 0.3477], ["Ge", 0.2549, 0.0046, 0.3459], ["Ge", 0.0071, 0.7593, 0.3436], ["Ge", 0.2471, 0.4982, 0.3458], ["Ge", 0.4974, 0.2459, 0.3443], ["Ge", 0.7475, 0.9984, 0.3451], ["Ge", 0.4978, 0.7476, 0.3462], ["Ge", 0.7473, 0.5005, 0.3452], ["Ge", 0.125, 0.125, 0.3022], ["Ge", 0.375, 0.375, 0.3022], ["Ge", 0.125, 0.625, 0.3022], ["Ge", 0.375, 0.875, 0.3022], ["Ge", 0.625, 0.125, 0.3022], ["Ge", 0.875, 0.375, 0.3022], ["Ge", 0.625, 0.625, 0.3022], ["Ge", 0.875, 0.875, 0.3022], ["Ge", 0.0, 0.0, 0.259], ["Ge", 0.25, 0.25, 0.259], ["Ge", 0.0, 0.5, 0.259], ["Ge", 0.25, 0.75, 0.259], ["Ge", 0.5, 0.0, 0.259], ["Ge", 0.75, 0.25, 0.259], ["Ge", 0.5, 0.5, 0.259], ["Ge", 0.75, 0.75, 0.259], ["Ge", 0.125, 0.375, 0.2159], ["Ge", 0.375, 0.125, 0.2159], ["Ge", 0.125, 0.875, 0.2159], ["Ge", 0.375, 0.625, 0.2159], ["Ge", 0.625, 0.375, 0.2159], ["Ge", 0.875, 0.125, 0.2159], ["Ge", 0.625, 0.875, 0.2159], ["Ge", 0.875, 0.625, 0.2159], ["Ge", 0.0, 0.25, 0.1727], ["Ge", 0.25, 0.0, 0.1727], ["Ge", 0.0, 0.75, 0.1727], ["Ge", 0.25, 0.5, 0.1727], ["Ge", 0.5, 0.25, 0.1727], ["Ge", 0.75, 0.0, 0.1727], ["Ge", 0.5, 0.75, 0.1727], ["Ge", 0.75, 0.5, 0.1727], ["Ge", 0.125, 0.125, 0.1295], ["Ge", 0.375, 0.375, 0.1295], ["Ge", 0.125, 0.625, 0.1295], ["Ge", 0.375, 0.875, 0.1295], ["Ge", 0.625, 0.125, 0.1295], ["Ge", 0.875, 0.375, 0.1295], ["Ge", 0.625, 0.625, 0.1295], ["Ge", 0.875, 0.875, 0.1295], ["Ge", 0.9931, 0.011, 0.0861], ["Ge", 0.2562, 0.2478, 0.0843], ["Ge", 0.0008, 0.4935, 0.0871], ["Ge", 0.2549, 0.7456, 0.089], ["Ge", 0.501, 0.0009, 0.0831], ["Ge", 0.7492, 0.2552, 0.0861], ["Ge", 0.496, 0.4982, 0.0853], ["Ge", 0.7553, 0.7431, 0.0868], ["Ge", 0.121, 0.3661, 0.0435], ["Ge", 0.3759, 0.1266, 0.0346], ["Ge", 0.1319, 0.8812, 0.0526], ["Ge", 0.3655, 0.6185, 0.0417], ["Ge", 0.626, 0.3802, 0.0421], ["Ge", 0.8608, 0.1288, 0.0392], ["Ge", 0.63, 0.862, 0.0439], ["Ge", 0.8813, 0.6196, 0.0435], ["Ge", 0.0077, 0.236, 0.9946], ["Ge", 0.2658, 0.9577, 0.0013], ["Ge", 0.0193, 0.7533, 0.011], ["Ge", 0.203, 0.5279, 0.0027], ["Ge", 0.5431, 0.2234, 0.996], ["Ge", 0.7352, 0.9909, 0.9944], ["Ge", 0.4814, 0.7589, 0.0032], ["Ge", 0.7481, 0.515, 0.9964], ["O", 0.9129, 0.7061, 0.8806], ["O", 0.4245, 0.6284, 0.667], ["Hf", 0.6166, 0.1008, 0.7224], ["Si", 0.8351, 0.6066, 0.4984], ["Hf", 0.5441, 0.8705, 0.5786], ["O", 0.915, 0.5163, 0.4713], ["O", 0.0502, 0.5318, 0.5638], ["Hf", 0.9103, 0.2559, 0.6331], ["O", 0.9844, 0.3039, 0.7563], ["Hf", 0.6052, 0.3703, 0.6107], ["Si", 0.7902, 0.7576, 0.8621], ["O", 0.796, 0.1237, 0.5282], ["O", 0.067, 0.7594, 0.5801], ["O", 0.7471, 0.5301, 0.5267], ["Si", 0.1984, 0.565, 0.8111], ["O", 0.0391, 0.9573, 0.9109], ["O", 0.3046, 0.6585, 0.8169], ["O", 0.1757, 0.334, 0.8926], ["O", 0.128, 0.1036, 0.7456], ["Hf", 0.6755, 0.04, 0.9067], ["O", 0.3099, 0.7792, 0.4729], ["Hf", 0.8051, 0.0164, 0.8151], ["Si", 0.0963, 0.1409, 0.4977], ["O", 0.7302, 0.6493, 0.9681], ["O", 0.1386, 0.2299, 0.8235], ["O", 0.6765, 0.8789, 0.9464], ["Hf", 0.7279, 0.4342, 0.6949], ["O", 0.4065, 0.893, 0.9966], ["O", 0.2583, 0.7476, 0.6242], ["O", 0.7394, 0.3143, 0.6459], ["O", 0.539, 0.2011, 0.6026], ["O", 0.4137, 0.0001, 0.8262], ["O", 0.5026, 0.9411, 0.7281], ["O", 0.6593, 0.4386, 0.8951], ["O", 0.0838, 0.611, 0.8359], ["O", 0.3216, 0.119, 0.5942], ["O", 0.699, 0.5274, 0.6337], ["O", 0.1352, 0.413, 0.7042], ["O", 0.777, 0.718, 0.8148], ["O", 0.6639, 0.0907, 0.8486], ["O", 0.1949, 0.3948, 0.5053], ["Hf", 0.0194, 0.1552, 0.7899], ["O", 0.136, 0.7497, 0.8977], ["Hf", 0.0986, 0.3652, 0.5602], ["O", 0.7622, 0.0323, 0.6977], ["O", 0.9073, 0.3887, 0.6852], ["O", 0.8217, 0.1938, 0.7994], ["Si", 0.6524, 0.737, 0.939], ["O", 0.9516, 0.8614, 0.9785], ["O", 0.0012, 0.0035, 0.6865], ["Si", 0.1097, 0.091, 0.6977], ["O", 0.6869, 0.2763, 0.7237], ["O", 0.524, 0.412, 0.6657], ["Si", 0.8843, 0.9724, 0.713], ["O", 0.1731, 0.0911, 0.5348], ["O", 0.5794, 0.5374, 0.7243], ["O", 0.7763, 0.3109, 0.4695], ["O", 0.1873, 0.1884, 0.4628], ["Si", 0.5821, 0.8597, 0.7574], ["O", 0.3627, 0.5975, 0.5242], ["O", 0.2235, 0.4569, 0.9558], ["O", 0.3581, 0.2475, 0.8502], ["O", 0.9628, 0.0445, 0.8335], ["O", 0.0188, 0.0376, 0.4779], ["Si", 0.2149, 0.5197, 0.7201], ["O", 0.0207, 0.3313, 0.952], ["O", 0.6381, 0.6962, 0.5811], ["O", 0.5483, 0.3142, 0.9519], ["Hf", 0.6907, 0.6199, 0.7717], ["O", 0.7287, 0.7505, 0.6516], ["O", 0.5119, 0.0353, 0.5532], ["Hf", 0.4592, 0.6749, 0.8389], ["O", 0.5585, 0.1757, 0.777], ["O", 0.9264, 0.3431, 0.5815], ["Si", 0.6773, 0.3374, 0.9294], ["Si", 0.4408, 0.1515, 0.57], ["O", 0.2418, 0.4373, 0.8255], ["Si", 0.3535, 0.738, 0.5175], ["Hf", 0.3882, 0.9802, 0.6767], ["Si", 0.5697, 0.4572, 0.8573], ["O", 0.2609, 0.3938, 0.58], ["O", 0.8357, 0.0297, 0.9487], ["O", 0.6142, 0.1314, 0.4434], ["Hf", 0.7007, 0.1041, 0.5772], ["O", 0.0429, 0.2187, 0.6816], ["O", 0.7563, 0.4564, 0.7669], ["Si", 0.7739, 0.7409, 0.6976], ["O", 0.4943, 0.0339, 0.8972], ["Hf", 0.4954, 0.1523, 0.8333], ["Si", 0.98, 0.6541, 0.568], ["Si", 0.1907, 0.8208, 0.5895], ["Si", 0.3038, 0.7103, 0.6692], ["O", 0.2663, 0.9475, 0.886], ["Si", 0.7363, 0.6543, 0.6151], ["O", 0.0156, 0.2515, 0.5144], ["O", 0.1208, 0.6328, 0.4489], ["O", 0.4983, 0.118, 0.6823], ["O", 0.2808, 0.814, 0.5506], ["O", 0.4574, 0.9084, 0.6273], ["Si", 0.1833, 0.093, 0.5845], ["O", 0.5172, 0.7103, 0.9533], ["O", 0.1622, 0.9578, 0.5994], ["O", 0.3743, 0.3812, 0.4601], ["O", 0.6042, 0.5558, 0.8218], ["O", 0.0971, 0.2002, 0.5987], ["O", 0.3525, 0.4773, 0.7212], ["O", 0.832, 0.1187, 0.6152], ["O", 0.0499, 0.0887, 0.9768], ["Si", 0.163, 0.8841, 0.9114], ["O", 0.4511, 0.8122, 0.8741], ["O", 0.6971, 0.9322, 0.5847], ["O", 0.0469, 0.5301, 0.9089], ["Hf", 0.5805, 0.5987, 0.5291], ["O", 0.8771, 0.8295, 0.7085], ["O", 0.8749, 0.8753, 0.4473], ["Si", 0.0184, 0.3373, 0.7115], ["O", 0.5206, 0.4691, 0.5642], ["O", 0.7986, 0.608, 0.7131], ["O", 0.9045, 0.0101, 0.7599], ["O", 0.7716, 0.3971, 0.9616], ["O", 0.2022, 0.8868, 0.9589], ["O", 0.4528, 0.5243, 0.8719], ["O", 0.775, 0.9018, 0.8662], ["O", 0.6703, 0.9574, 0.7753], ["O", 0.8708, 0.6488, 0.5997], ["Si", 0.4668, 0.5148, 0.6941], ["O", 0.6224, 0.0931, 0.9762], ["O", 0.4188, 0.2482, 0.5351], ["Hf", 0.8317, 0.2885, 0.5257], ["O", 0.2025, 0.6263, 0.6882], ["Si", 0.1149, 0.4138, 0.9265], ["O", 0.9224, 0.689, 0.5242], ["O", 0.4946, 0.7714, 0.5253], ["O", 0.7415, 0.6917, 0.4735], ["O", 0.7011, 0.3004, 0.5645], ["O", 0.545, 0.5353, 0.4744], ["Si", 0.0444, 0.6494, 0.8812], ["Hf", 0.3616, 0.4144, 0.5341], ["O", 0.1657, 0.5603, 0.7636], ["O", 0.2309, 0.0627, 0.6751], ["O", 0.6812, 0.7075, 0.8912], ["O", 0.6644, 0.7691, 0.7294], ["Hf", 0.698, 0.3005, 0.7845], ["O", 0.5804, 0.3329, 0.8327], ["O", 0.5377, 0.7543, 0.7875], ["Si", 0.2302, 0.3097, 0.8477], ["Si", 0.4033, 0.9453, 0.8716], ["Si", 0.9733, 0.9849, 0.9533], ["O", 0.1117, 0.6475, 0.9868], ["O", 0.3247, 0.8249, 0.6958], ["O", 0.7184, 0.2118, 0.9128]]}, "definitions": "The barrier for holes is the channel's valence edge less the insulator's, and that for electrons is the insulator's conduction edge less the channel's. By our own rule, the glass's valence edge passes over one filled level for every 20 anions, which in oxides usually puts it 0.2 to 0.7 eV under the highest, and with nitrogen can put it further. Its conduction edge passes over up to as many empty levels that are spread over fewer than ten atoms.", "run_times": ["r²SCAN and HSE06 on the channel's crystal in our DFT code (8 atoms): 44 s on 16 vCPUs (Intel Xeon).", "melt, quench and vibrations of the glass with PET-MAD, 6 runs (105 atoms): 2,410 to 2,754 s each on 4 vCPUs (AMD EPYC).", "r²SCAN relaxation of the glass in our DFT code, 6 runs (105 atoms): 123 to 707 s each on 16 vCPUs (AMD EPYC, Intel Xeon).", "levels of the glass in our DFT code, once with HSE06 and twice with dielectric-dependent PBE0, 6 runs (105 atoms): 325 to 522 s each on 16 vCPUs (AMD EPYC).", "melt and quench of the insulator on the channel with PET-MAD, 10 runs (239 atoms): 685 to 4,599 s each on 16 vCPUs (AMD EPYC, Intel Xeon).", "r²SCAN relaxation of the stack in our DFT code, 10 runs (239 atoms): 248 to 460 s each on 16 vCPUs (AMD EPYC, Intel Xeon)."]}